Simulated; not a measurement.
{"formula": "Ag3F", "space_group": "P2_1/m", "property": "optical response and colour of a metal", "method": {"name": "r²SCAN", "program": "dft", "known_error": "In our tests on 21 metals, its reflectance near 633 nm missed the measured one by 4 percentage points in the median, but by 19 to 28 in copper, TiN and AuAl₂, and in an earlier test by 38 in VN."}, "notes": ["The spectrum is that of independent particles, without local fields or spin–orbit coupling. The free electrons' damping isn't calculated, but taken as 0.1 eV. The transitions between bands are smeared by 0.1 eV, and their lifetimes, which would smooth peaks and dips, are left out.", "A reflectance is a flat surface's at normal incidence, and the colour is that of its mirror reflection in daylight. They and ε are means over polarisations. The film is free-standing and has that mean ε, and the sunlight is AM1.5G. The sphere is far smaller than the wavelength, and a value for a range is a mean over photon energy.", "r²SCAN puts the filled d bands of Ag too high, so any transitions from them begin too low, in a true metal by some tenths of an eV.", "The lowest plasmon is taken as the first energy at which ε₁ rises through zero with an ε₂ under 2, or under 5 if that zero is sharp. The strongest peak of energy loss can lie far higher."], "structure": {"cell": {"a": 5.888, "b": 2.947, "c": 7.467, "beta": 107.11}, "sites": [["Ag", "2e", 0.0697, 0.25, 0.3492], ["Ag", "2e", 0.575, 0.25, 0.3711], ["Ag", "2e", 0.783, 0.25, 0.9287], ["F", "2e", 0.3305, 0.25, 0.8542]], "relaxed_in": "r²SCAN", "starting_structure": "a calculated one from the Alexandria database"}, "values": {"unscreened_plasma_energy_of_free_electrons_eV": 4.8, "least_unscreened_plasma_energy_over_polarisations_eV": 3.19, "polarisation_of_plasmon_and_onset": "in the direction in which the crystal conducts best", "lowest_plasmon_eV": 2.59, "interband_onset_eV": 2.61, "width_of_clear_window_above_plasmon_eV": 0.02, "reflectance_percent": {"450 nm": 27, "550 nm": 57, "633 nm": 64, "650 nm": 65}, "permittivity_at_633_nm": {"ε1": -3.9, "ε2": 7.1}, "interband_ε2": {"0.5 eV": 8.6, "0.75 eV": 9.7, "1 eV": 13, "1.25 eV": 18, "1.5 eV": 12, "2 eV": 6.7, "3 eV": 4.7, "5 eV": 3.7}, "plasmonic_quality_−ε1/ε2_at_633_nm": 0.54, "colour_CIELAB": {"L*": 80, "a*": -2, "b*": 32, "C*": 32}, "sunlight_absorbed_by_an_opaque_piece_percent": 41, "daylight_through_a_10_nm_film_percent": 58, "width_of_hyperbolic_range_eV": 0.0, "absorption_of_a_small_sphere_in_water_um2_per_um3": {"400 to 700 nm": 40, "700 to 1350 nm": 5.7}, "mean_interband_ε2_from_800_to_2500_nm": 13}, "ground_state": {"method": "r²SCAN", "program": "dft", "energy_above_hull_meV_per_atom": 59, "magnetic_order": "none"}, "notes_on_the_results": {"notes": ["The free electrons' plasma energy is 4.80 eV (6.9 along b, 3.4 at 27° from a and 3.2 at 44° from c). The plasmon is given for light polarised in the direction in which the crystal conducts best. With the transitions between bands, the lowest plasmon lies at 2.59 eV, where that polarisation's ε₁ rises through zero and ε₂, with the free electrons' part, is 1.2.", "Up to 8 eV, the mean ε₂ of the transitions between bands has a local peak of 19 at 1.2 eV. For light polarised in the direction in which the crystal conducts best, the ε₂ of the transitions between bands first reaches 1 at 2.61 eV. It stays under 1 from the plasmon up to 2.61 eV, which is a clear window of 0.02 eV, less than the transitions are smeared by.", "At 633 nm, by axis, ε is −7.6 + 9.5i at 28° from c, −6.7 + 0.81i along b and 2.8 + 11i at 11° from a. Depending on the polarisation, the reflectance runs from 44 to 92%, a contrast of 48 points.", "Between 0.5 and 5 eV, a small sphere of it in water absorbs with its most prominent peak at 2.23 eV, where its cross-section for each volume is 152 μm² per μm³ and ε is −3.5 + 0.58i for the polarisation that absorbs most. The sphere's plasmon needs ε₁ near −3.5 and a small ε₂.", "From 1.66 eV to 2.96 eV, ε₁ is negative for one polarisation and positive for another, and that is the widest of several such stretches. But to count as hyperbolic it has to be larger in size than ε₂ in both, and no such range is 0.05 eV wide. Within that stretch it comes nearest at 2.32 eV, where ε is −2.5 + 0.62i along b and 2.8 + 6.2i at 33° from c."]}, "run_times": {"this_property": ["r²SCAN single point with independent-particle optics (8 atoms, 480 k-points, 240-point k-mesh for the optics, 104 bands, k·p interpolation between the k-points): 86 s on 4 vCPUs (AMD EPYC)."]}}